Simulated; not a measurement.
{"material": "amorphous Sc₀.₈B₀.₂O₁.₅ on InGaAs₂", "family": "amorphous insulators on silicon, germanium and other cubic channels", "design": {"channel": "InGaAs2", "host": "Sc", "guest": "B", "share": 0.2, "nitrogen": 0}, "what": "one periodic stack of amorphous Sc₀.₈B₀.₂O₁.₅ and InGaAs₂(001), with two interfaces", "formula": "Ga24In24Sc48As40B12O102", "method": "A stack is periodic, with two abrupt interfaces on InGaAs₂(001), and has no native oxide, interlayer, hydrogen or fixed charge. Both of the channel's faces end in Ga and In. The insulator has just enough extra anions to take the electrons of the faces' cut bonds. The channel is an unstrained, ordered cell of eight atoms, and not a random alloy. The insulator was melted and quenched between the faces by the learned potential PET-MAD, with every mass set to 25 u, under restraints that keep the channel whole, its back bonds free of anions, the anions apart and the film unpolarised. Then r²SCAN relaxed it for up to about eight steps at one k-point, with the channel's inner planes held, and lined up the two sides by the potentials at their atoms. The insulator's edges are medians over 6 cells of the glass alone, which PET-MAD quenched and r²SCAN relaxed. They are from PBE0 with 1/ε∞ of exact exchange, in one snapshot of PET-MAD's zero-point and 300 K vibrations. The channel's edges are HSE06's at r²SCAN's lattice, with the valence edge raised as spin–orbit coupling raises r²SCAN's. The code is our DFT code, but for the channel's lattice and spin–orbit shift and the glass's ε∞, which are VASP's.", "check_against_measurements": {"summary": "This method failed its check, against internal photoemission from one group on 12 channels and photoemission from seven groups on silicon. Between channels, a change in the insulator's conduction edge over the channel's valence edge was 0.68 eV off (root mean square), where 0.5 was allowed and predicting no change gives 0.70. A change of insulator was 0.69 eV off for electrons, against 0.64, and 0.87 for holes, against 0.92. Without silica, both were about twice as far off as predicting no change. Against internal photoemission, the conduction edges of insulators other than silica lay 0.5 eV too low on silicon, on average, and 0.5 eV too high on germanium. Barriers for holes were 0.7 eV too high on average, and Al₂O₃'s and HfO₂'s on silicon 0.9 to 2.3 eV too high. Nine of the alloy channels weren't compared, SiGe among them. The channel's gap, which the barrier for electrons subtracts, is unchecked, as are the density, the permittivity and the bonds.", "properties": {}}, "caveats": ["The potential feels no long-range field, and it sets where the ions near the interface end up, and so the interface's dipole. Melting eight pairs again in r²SCAN moved their mean barriers by up to 0.7 eV, and the standard errors leave that out.", "A stack has a gap if r²SCAN gives it over 0.3 eV at its one k-point. The others are averaged in, and the mean is unsound if they are the majority.", "By our own rule, a cell is partly crystallised if its cations' strongest Bragg peak is over half a perfect crystal's. Glassy ones have 0.15 to 0.4 of it, and some lie between.", "The hybrid's gaps of these glasses can miss those of real films by about 2 eV either way. Silica's is 9.9 eV against a measured 8.9 (Afanas'ev and Stesmans, 2000)."], "this_stack": {"electron_barrier_ev": 3.229, "hole_barrier_ev": 2.68, "r2scan_gap_at_one_k_point_ev": 1.526}, "mean_of_all_stacks": {"electron_barrier_ev": 3.041, "hole_barrier_ev": 2.868, "percent_with_a_gap": 100.0}, "partly_crystallised": false, "strongest_bragg_peak_of_the_cations": 0.164, "mean_atom_of_the_channel_faces": {"bonds_to_insulator_anions": 2.125, "bonds_to_insulator_cations": 0.312, "bonds_along_the_face": 0.0, "share_with_under_four_bonds": 0.062}, "largest_force_left_ev_angstrom": 0.29, "quench_ps": 13.8, "structure_from_learned_potential": {"lattice_angstrom": [[11.782, 0.0, 0.0], [0.0, 11.782, 0.0], [0.0, 0.0, 33.406]], "sites_fractional": [["Ga", 0.0315, 0.03, 0.4302], ["In", 0.2466, 0.2299, 0.4492], ["Ga", 0.9908, 0.4645, 0.441], ["In", 0.2362, 0.7407, 0.4454], ["Ga", 0.479, 0.9491, 0.4426], ["In", 0.7485, 0.2688, 0.4454], ["Ga", 0.5067, 0.5121, 0.4381], ["In", 0.7298, 0.7129, 0.4387], ["As", 0.1224, 0.3594, 0.3987], ["As", 0.3887, 0.1165, 0.4028], ["As", 0.119, 0.8712, 0.3956], ["As", 0.3763, 0.626, 0.397], ["As", 0.6154, 0.3755, 0.3955], ["As", 0.8729, 0.1288, 0.3995], ["As", 0.6118, 0.8563, 0.3963], ["As", 0.8935, 0.6157, 0.3983], ["Ga", 0.9972, 0.248, 0.3531], ["In", 0.2546, 0.0041, 0.3533], ["Ga", 0.9975, 0.7482, 0.3526], ["In", 0.2472, 0.4955, 0.3533], ["Ga", 0.4979, 0.2466, 0.3544], ["In", 0.7451, 0.9944, 0.3541], ["Ga", 0.4935, 0.7431, 0.3515], ["In", 0.7523, 0.4995, 0.3524], ["As", 0.1151, 0.125, 0.3086], ["As", 0.385, 0.375, 0.3086], ["As", 0.1151, 0.625, 0.3086], ["As", 0.385, 0.875, 0.3086], ["As", 0.6151, 0.125, 0.3086], ["As", 0.885, 0.375, 0.3086], ["As", 0.6151, 0.625, 0.3086], ["As", 0.885, 0.875, 0.3086], ["Ga", 0.0, 0.0, 0.2645], ["In", 0.25, 0.25, 0.2645], ["Ga", 0.0, 0.5, 0.2645], ["In", 0.25, 0.75, 0.2645], ["Ga", 0.5, 0.0, 0.2645], ["In", 0.75, 0.25, 0.2645], ["Ga", 0.5, 0.5, 0.2645], ["In", 0.75, 0.75, 0.2645], ["As", 0.1151, 0.375, 0.2204], ["As", 0.385, 0.125, 0.2204], ["As", 0.1151, 0.875, 0.2204], ["As", 0.385, 0.625, 0.2204], ["As", 0.6151, 0.375, 0.2204], ["As", 0.885, 0.125, 0.2204], ["As", 0.6151, 0.875, 0.2204], ["As", 0.885, 0.625, 0.2204], ["Ga", 0.0, 0.25, 0.1763], ["In", 0.25, 0.0, 0.1763], ["Ga", 0.0, 0.75, 0.1763], ["In", 0.25, 0.5, 0.1763], ["Ga", 0.5, 0.25, 0.1763], ["In", 0.75, 0.0, 0.1763], ["Ga", 0.5, 0.75, 0.1763], ["In", 0.75, 0.5, 0.1763], ["As", 0.1151, 0.125, 0.1323], ["As", 0.385, 0.375, 0.1323], ["As", 0.1151, 0.625, 0.1323], ["As", 0.385, 0.875, 0.1323], ["As", 0.6151, 0.125, 0.1323], ["As", 0.885, 0.375, 0.1323], ["As", 0.6151, 0.625, 0.1323], ["As", 0.885, 0.875, 0.1323], ["Ga", 0.0064, 0.9989, 0.0858], ["In", 0.2518, 0.251, 0.0863], ["Ga", 0.9929, 0.5054, 0.0866], ["In", 0.249, 0.752, 0.0878], ["Ga", 0.4943, 0.006, 0.0905], ["In", 0.7527, 0.254, 0.0867], ["Ga", 0.4972, 0.5002, 0.088], ["In", 0.7554, 0.7465, 0.0884], ["As", 0.1195, 0.3895, 0.0423], ["As", 0.3861, 0.1205, 0.0412], ["As", 0.1225, 0.8743, 0.0416], ["As", 0.3829, 0.6254, 0.0435], ["As", 0.6223, 0.3902, 0.0428], ["As", 0.8992, 0.1373, 0.0431], ["As", 0.6147, 0.8832, 0.0515], ["As", 0.8889, 0.6376, 0.037], ["Ga", 0.0447, 0.2434, 0.998], ["In", 0.2728, 0.9787, 0.9934], ["Ga", 0.0066, 0.767, 0.9877], ["In", 0.2115, 0.5489, 0.9974], ["Ga", 0.5252, 0.2365, 0.0055], ["In", 0.7453, 0.0151, 0.0106], ["Ga", 0.4989, 0.7695, 0.0075], ["In", 0.7149, 0.5588, 0.9959], ["O", 0.2075, 0.2959, 0.5055], ["O", 0.3016, 0.3873, 0.8901], ["Sc", 0.8612, 0.5464, 0.6513], ["B", 0.5252, 0.358, 0.6625], ["Sc", 0.3065, 0.2395, 0.5605], ["Sc", 0.4544, 0.6525, 0.7611], ["O", 0.9512, 0.9175, 0.9717], ["O", 0.7175, 0.7959, 0.8866], ["O", 0.128, 0.822, 0.6436], ["O", 0.6871, 0.5188, 0.9343], ["Sc", 0.025, 0.636, 0.7856], ["Sc", 0.854, 0.8842, 0.7492], ["O", 0.4478, 0.9427, 0.6252], ["B", 0.1026, 0.8004, 0.5209], ["O", 0.3695, 0.8549, 0.4653], ["O", 0.8732, 0.7949, 0.6995], ["Sc", 0.6193, 0.6759, 0.9156], ["O", 0.2523, 0.3277, 0.6133], ["O", 0.2192, 0.9721, 0.933], ["Sc", 0.2827, 0.6412, 0.8377], ["Sc", 0.6147, 0.5963, 0.6113], ["O", 0.0482, 0.5085, 0.4919], ["O", 0.7584, 0.3407, 0.7546], ["Sc", 0.4894, 0.2017, 0.7253], ["B", 0.1639, 0.9114, 0.6671], ["Sc", 0.0242, 0.7453, 0.6877], ["O", 0.0327, 0.8858, 0.8932], ["O", 0.7847, 0.3279, 0.5678], ["B", 0.6135, 0.8344, 0.7688], ["O", 0.1417, 0.8936, 0.7072], ["O", 0.0132, 0.8119, 0.771], ["O", 0.6615, 0.2548, 0.5], ["Sc", 0.0688, 0.4325, 0.839], ["O", 0.0742, 0.2383, 0.65], ["B", 0.2908, 0.2931, 0.7239], ["O", 0.6798, 0.9223, 0.6768], ["Sc", 0.4132, 0.2611, 0.9056], ["O", 0.9585, 0.4784, 0.7933], ["O", 0.4374, 0.6196, 0.6025], ["O", 0.9995, 0.1574, 0.9103], ["O", 0.5306, 0.2647, 0.6402], ["O", 0.5592, 0.3193, 0.8835], ["O", 0.042, 0.3303, 0.5587], ["Sc", 0.2967, 0.9728, 0.5932], ["Sc", 0.2355, 0.1789, 0.647], ["O", 0.0673, 0.7646, 0.4833], ["O", 0.4365, 0.2016, 0.5249], ["O", 0.4611, 0.6787, 0.8999], ["O", 0.2113, 0.0044, 0.6491], ["Sc", 0.201, 0.5352, 0.7053], ["Sc", 0.3312, 0.7115, 0.9339], ["Sc", 0.5187, 0.0542, 0.5298], ["O", 0.5436, 0.7352, 0.6497], ["O", 0.9694, 0.3321, 0.8804], ["O", 0.635, 0.141, 0.9847], ["Sc", 0.6542, 0.0775, 0.9276], ["Sc", 0.9052, 0.4132, 0.7409], ["O", 0.3271, 0.2097, 0.6964], ["O", 0.3543, 0.2896, 0.7581], ["Sc", 0.9105, 0.3829, 0.526], ["O", 0.3258, 0.9832, 0.7655], ["O", 0.7334, 0.4613, 0.6174], ["O", 0.0193, 0.3252, 0.9511], ["O", 0.0603, 0.6104, 0.7249], ["O", 0.6297, 0.0923, 0.575], ["O", 0.4326, 0.4153, 0.4714], ["Sc", 0.8503, 0.1814, 0.8748], ["Sc", 0.5107, 0.3534, 0.5175], ["O", 0.8077, 0.0174, 0.8901], ["Sc", 0.0782, 0.1781, 0.5249], ["O", 0.5176, 0.3682, 0.808], ["O", 0.2538, 0.5742, 0.6496], ["O", 0.401, 0.203, 0.8474], ["O", 0.1659, 0.5735, 0.8061], ["Sc", 0.0571, 0.0212, 0.9418], ["O", 0.6064, 0.8999, 0.8026], ["O", 0.1417, 0.6922, 0.9651], ["Sc", 0.1502, 0.6858, 0.6056], ["O", 0.4854, 0.4614, 0.6477], ["O", 0.369, 0.4109, 0.5496], ["Sc", 0.4258, 0.9102, 0.8007], ["B", 0.4714, 0.0321, 0.8816], ["O", 0.1827, 0.8818, 0.525], ["Sc", 0.6424, 0.3552, 0.9309], ["O", 0.8486, 0.9299, 0.81], ["Sc", 0.3288, 0.3315, 0.8175], ["O", 0.9995, 0.6989, 0.8452], ["O", 0.4281, 0.9216, 0.5478], ["O", 0.1618, 0.5337, 0.886], ["O", 0.1282, 0.1197, 0.9841], ["B", 0.7163, 0.4146, 0.5808], ["O", 0.6278, 0.4591, 0.5572], ["O", 0.6168, 0.5915, 0.4681], ["O", 0.7133, 0.9399, 0.9556], ["O", 0.9259, 0.7163, 0.9393], ["O", 0.4611, 0.0872, 0.9177], ["Sc", 0.0595, 0.702, 0.902], ["O", 0.5528, 0.3543, 0.7039], ["O", 0.3851, 0.8284, 0.975], ["Sc", 0.7422, 0.1776, 0.7665], ["Sc", 0.1966, 0.8842, 0.7664], ["O", 0.4016, 0.5304, 0.8132], ["O", 0.7457, 0.2249, 0.9173], ["O", 0.5771, 0.1633, 0.7737], ["O", 0.7528, 0.1838, 0.8257], ["Sc", 0.2241, 0.9216, 0.8764], ["O", 0.9766, 0.407, 0.6561], ["O", 0.1814, 0.5264, 0.575], ["O", 0.5748, 0.0099, 0.4787], ["Sc", 0.0942, 0.3901, 0.6093], ["O", 0.7604, 0.0339, 0.73], ["Sc", 0.3284, 0.8018, 0.5234], ["O", 0.0096, 0.6337, 0.6396], ["Sc", 0.5701, 0.2197, 0.8327], ["O", 0.294, 0.5325, 0.9407], ["Sc", 0.343, 0.4821, 0.6039], ["O", 0.5939, 0.0969, 0.6919], ["O", 0.8053, 0.521, 0.7091], ["O", 0.2343, 0.7534, 0.8853], ["O", 0.4921, 0.3108, 0.9579], ["O", 0.606, 0.6948, 0.9759], ["O", 0.6153, 0.7047, 0.5645], ["O", 0.5848, 0.5482, 0.7861], ["O", 0.3361, 0.6216, 0.7222], ["O", 0.9699, 0.2801, 0.7119], ["O", 0.875, 0.3817, 0.465], ["O", 0.3946, 0.9617, 0.8627], ["B", 0.5073, 0.4804, 0.805], ["Sc", 0.432, 0.6215, 0.6701], ["Sc", 0.7168, 0.9299, 0.8479], ["Sc", 0.8429, 0.8676, 0.9254], ["O", 0.1669, 0.3243, 0.8189], ["Sc", 0.695, 0.6135, 0.5239], ["O", 0.1876, 0.1116, 0.5631], ["O", 0.5084, 0.8119, 0.7531], ["O", 0.2972, 0.7878, 0.5868], ["Sc", 0.687, 0.7558, 0.6864], ["B", 0.0046, 0.3025, 0.6744], ["O", 0.5827, 0.045, 0.866], ["Sc", 0.476, 0.7953, 0.5975], ["Sc", 0.2272, 0.4856, 0.5177], ["Sc", 0.9943, 0.8654, 0.8315], ["O", 0.1096, 0.1108, 0.4668], ["O", 0.0559, 0.7396, 0.5531], ["Sc", 0.7512, 0.18, 0.543], ["O", 0.5628, 0.6096, 0.7124], ["O", 0.3681, 0.1328, 0.606], ["O", 0.2754, 0.6443, 0.4994], ["Sc", 0.5306, 0.092, 0.6281], ["O", 0.2134, 0.3718, 0.7138], ["O", 0.8062, 0.7169, 0.4946], ["O", 0.8498, 0.5382, 0.5401], ["O", 0.9049, 0.1863, 0.5204], ["B", 0.2504, 0.4805, 0.9063], ["Sc", 0.956, 0.6509, 0.5126], ["O", 0.7093, 0.7929, 0.7522], ["B", 0.0025, 0.276, 0.9149], ["O", 0.1489, 0.9344, 0.8225], ["Sc", 0.6539, 0.4741, 0.7333], ["B", 0.6784, 0.0158, 0.6993], ["O", 0.7484, 0.6657, 0.6417], ["O", 0.3259, 0.7661, 0.7989]]}, "structure_after_r2scan": {"lattice_angstrom": [[11.782, 0.0, 0.0], [0.0, 11.782, 0.0], [0.0, 0.0, 33.406]], "sites_fractional": [["Ga", 0.0351, 0.0315, 0.4308], ["In", 0.2485, 0.2336, 0.4471], ["Ga", 0.9999, 0.4728, 0.44], ["In", 0.238, 0.7445, 0.4461], ["Ga", 0.4793, 0.9545, 0.4454], ["In", 0.7591, 0.2764, 0.4436], ["Ga", 0.5144, 0.517, 0.437], ["In", 0.7385, 0.7174, 0.4377], ["As", 0.1249, 0.3613, 0.3973], ["As", 0.3926, 0.1181, 0.403], ["As", 0.1174, 0.8703, 0.3962], ["As", 0.3802, 0.6313, 0.3975], ["As", 0.6181, 0.3765, 0.3949], ["As", 0.8774, 0.1305, 0.3992], ["As", 0.6118, 0.8605, 0.3981], ["As", 0.8969, 0.6176, 0.3966], ["Ga", 0.9992, 0.2495, 0.3526], ["In", 0.2559, 0.0046, 0.3541], ["Ga", 0.9986, 0.7495, 0.3517], ["In", 0.2513, 0.4993, 0.3537], ["Ga", 0.4992, 0.2477, 0.354], ["In", 0.7458, 0.9956, 0.3546], ["Ga", 0.4966, 0.7466, 0.3518], ["In", 0.7535, 0.5008, 0.352], ["As", 0.1151, 0.125, 0.3086], ["As", 0.385, 0.375, 0.3086], ["As", 0.1151, 0.625, 0.3086], ["As", 0.385, 0.875, 0.3086], ["As", 0.6151, 0.125, 0.3086], ["As", 0.885, 0.375, 0.3086], ["As", 0.6151, 0.625, 0.3086], ["As", 0.885, 0.875, 0.3086], ["Ga", 0.0, 0.0, 0.2645], ["In", 0.25, 0.25, 0.2645], ["Ga", 0.0, 0.5, 0.2645], ["In", 0.25, 0.75, 0.2645], ["Ga", 0.5, 0.0, 0.2645], ["In", 0.75, 0.25, 0.2645], ["Ga", 0.5, 0.5, 0.2645], ["In", 0.75, 0.75, 0.2645], ["As", 0.1151, 0.375, 0.2204], ["As", 0.385, 0.125, 0.2204], ["As", 0.1151, 0.875, 0.2204], ["As", 0.385, 0.625, 0.2204], ["As", 0.6151, 0.375, 0.2204], ["As", 0.885, 0.125, 0.2204], ["As", 0.6151, 0.875, 0.2204], ["As", 0.885, 0.625, 0.2204], ["Ga", 0.0, 0.25, 0.1763], ["In", 0.25, 0.0, 0.1763], ["Ga", 0.0, 0.75, 0.1763], ["In", 0.25, 0.5, 0.1763], ["Ga", 0.5, 0.25, 0.1763], ["In", 0.75, 0.0, 0.1763], ["Ga", 0.5, 0.75, 0.1763], ["In", 0.75, 0.5, 0.1763], ["As", 0.1151, 0.125, 0.1323], ["As", 0.385, 0.375, 0.1323], ["As", 0.1151, 0.625, 0.1323], ["As", 0.385, 0.875, 0.1323], ["As", 0.6151, 0.125, 0.1323], ["As", 0.885, 0.375, 0.1323], ["As", 0.6151, 0.625, 0.1323], ["As", 0.885, 0.875, 0.1323], ["Ga", 0.0052, 0.9994, 0.086], ["In", 0.2499, 0.252, 0.0864], ["Ga", 0.9911, 0.5038, 0.0866], ["In", 0.2467, 0.7543, 0.0876], ["Ga", 0.4932, 0.0057, 0.0901], ["In", 0.75, 0.2573, 0.086], ["Ga", 0.4965, 0.5007, 0.0873], ["In", 0.7533, 0.747, 0.0884], ["As", 0.1136, 0.385, 0.0423], ["As", 0.3788, 0.117, 0.0417], ["As", 0.1163, 0.8745, 0.0415], ["As", 0.3786, 0.6247, 0.0435], ["As", 0.6195, 0.3914, 0.0409], ["As", 0.8957, 0.1358, 0.0437], ["As", 0.6108, 0.8803, 0.051], ["As", 0.8815, 0.6338, 0.0369], ["Ga", 0.0368, 0.2356, 0.9977], ["In", 0.2626, 0.9806, 0.9915], ["Ga", 0.992, 0.7654, 0.989], ["In", 0.201, 0.5504, 0.0002], ["Ga", 0.5188, 0.2331, 0.007], ["In", 0.7451, 0.0099, 0.0105], ["Ga", 0.4901, 0.771, 0.0068], ["In", 0.707, 0.5643, 0.9923], ["O", 0.2168, 0.2981, 0.504], ["O", 0.2648, 0.374, 0.8991], ["Sc", 0.88, 0.5386, 0.6548], ["B", 0.5118, 0.3303, 0.663], ["Sc", 0.3165, 0.2415, 0.5556], ["Sc", 0.4921, 0.6289, 0.7557], ["O", 0.9339, 0.9147, 0.9734], ["O", 0.6942, 0.7957, 0.8858], ["O", 0.1454, 0.8175, 0.6474], ["O", 0.6665, 0.5202, 0.9317], ["Sc", 0.0499, 0.6343, 0.7912], ["Sc", 0.8484, 0.8813, 0.7526], ["O", 0.4498, 0.9231, 0.6276], ["B", 0.1124, 0.8121, 0.5314], ["O", 0.364, 0.8639, 0.4672], ["O", 0.8781, 0.787, 0.7049], ["Sc", 0.5942, 0.6742, 0.9129], ["O", 0.2657, 0.3233, 0.6089], ["O", 0.2042, 0.9609, 0.9313], ["Sc", 0.3055, 0.6579, 0.8424], ["Sc", 0.6476, 0.605, 0.6091], ["O", 0.0711, 0.5324, 0.4855], ["O", 0.765, 0.3157, 0.7549], ["Sc", 0.4631, 0.1783, 0.7252], ["B", 0.1736, 0.912, 0.6698], ["Sc", 0.0388, 0.7522, 0.6948], ["O", 0.0059, 0.8793, 0.8958], ["O", 0.7803, 0.3158, 0.5719], ["B", 0.6008, 0.8423, 0.7697], ["O", 0.1435, 0.9036, 0.7096], ["O", 0.0131, 0.8179, 0.7744], ["O", 0.6814, 0.273, 0.4998], ["Sc", 0.0641, 0.4288, 0.8448], ["O", 0.0801, 0.2325, 0.645], ["B", 0.2766, 0.2896, 0.7161], ["O", 0.6901, 0.9257, 0.6726], ["Sc", 0.3903, 0.2602, 0.9088], ["O", 0.9738, 0.4814, 0.7938], ["O", 0.4714, 0.5993, 0.6038], ["O", 0.9792, 0.1513, 0.9124], ["O", 0.5234, 0.2399, 0.6391], ["O", 0.535, 0.321, 0.8849], ["O", 0.0386, 0.3455, 0.5495], ["Sc", 0.3026, 0.9439, 0.5957], ["Sc", 0.2339, 0.1696, 0.6357], ["O", 0.0882, 0.7874, 0.4917], ["O", 0.4512, 0.2073, 0.5219], ["O", 0.4316, 0.6776, 0.8963], ["O", 0.2224, 0.0002, 0.6496], ["Sc", 0.2144, 0.5436, 0.7014], ["Sc", 0.3078, 0.7115, 0.937], ["Sc", 0.5069, 0.0499, 0.5347], ["O", 0.5656, 0.7264, 0.6492], ["O", 0.9509, 0.3246, 0.8816], ["O", 0.6286, 0.1368, 0.9869], ["Sc", 0.6375, 0.0746, 0.9301], ["Sc", 0.9134, 0.3917, 0.7459], ["O", 0.3159, 0.2112, 0.6878], ["O", 0.3245, 0.2675, 0.753], ["Sc", 0.8899, 0.3749, 0.5258], ["O", 0.3215, 0.0017, 0.7693], ["O", 0.7405, 0.458, 0.62], ["O", 0.0058, 0.3196, 0.9522], ["O", 0.1044, 0.6359, 0.7324], ["O", 0.6304, 0.0813, 0.5751], ["O", 0.4399, 0.4212, 0.4702], ["Sc", 0.8323, 0.1782, 0.876], ["Sc", 0.5217, 0.3601, 0.5155], ["O", 0.7908, 0.0145, 0.8908], ["Sc", 0.0769, 0.1877, 0.5236], ["O", 0.4491, 0.3699, 0.8159], ["O", 0.277, 0.5833, 0.6472], ["O", 0.3822, 0.1841, 0.8514], ["O", 0.18, 0.5666, 0.8207], ["Sc", 0.0419, 0.0123, 0.9407], ["O", 0.5991, 0.9279, 0.7976], ["O", 0.1295, 0.6931, 0.9675], ["Sc", 0.1626, 0.6773, 0.6102], ["O", 0.4651, 0.4315, 0.6513], ["O", 0.3786, 0.4135, 0.5473], ["Sc", 0.4168, 0.919, 0.8037], ["B", 0.4541, 0.0323, 0.8847], ["O", 0.1941, 0.8909, 0.5411], ["Sc", 0.6236, 0.3551, 0.9313], ["O", 0.8331, 0.9212, 0.8121], ["Sc", 0.2969, 0.2822, 0.8126], ["O", 0.9921, 0.6959, 0.8463], ["O", 0.4391, 0.8999, 0.5498], ["O", 0.1197, 0.5181, 0.8984], ["O", 0.121, 0.1132, 0.9824], ["B", 0.7202, 0.4095, 0.5837], ["O", 0.6436, 0.4629, 0.5574], ["O", 0.6273, 0.5947, 0.4667], ["O", 0.701, 0.9361, 0.9562], ["O", 0.9082, 0.7097, 0.9416], ["O", 0.4442, 0.0841, 0.9214], ["Sc", 0.0431, 0.6887, 0.9039], ["O", 0.548, 0.3236, 0.7036], ["O", 0.3739, 0.8297, 0.9753], ["Sc", 0.7131, 0.1618, 0.7689], ["Sc", 0.1825, 0.9067, 0.7727], ["O", 0.4352, 0.5736, 0.8124], ["O", 0.7243, 0.2238, 0.917], ["O", 0.5481, 0.176, 0.7763], ["O", 0.727, 0.1739, 0.8277], ["Sc", 0.215, 0.9121, 0.8745], ["O", 0.9812, 0.3985, 0.6448], ["O", 0.1876, 0.5217, 0.5752], ["O", 0.5699, 0.0126, 0.4835], ["Sc", 0.1025, 0.3772, 0.6017], ["O", 0.7556, 0.0267, 0.7313], ["Sc", 0.3312, 0.797, 0.5234], ["O", 0.0348, 0.6246, 0.6516], ["Sc", 0.5468, 0.2199, 0.8364], ["O", 0.2786, 0.5333, 0.9433], ["Sc", 0.3531, 0.4777, 0.6022], ["O", 0.5805, 0.0772, 0.697], ["O", 0.8251, 0.4947, 0.7102], ["O", 0.2131, 0.7444, 0.8882], ["O", 0.478, 0.3038, 0.9594], ["O", 0.591, 0.6956, 0.9729], ["O", 0.6355, 0.7102, 0.5629], ["O", 0.5802, 0.484, 0.7787], ["O", 0.3642, 0.6001, 0.7208], ["O", 0.9802, 0.2885, 0.7058], ["O", 0.8867, 0.3872, 0.4645], ["O", 0.3834, 0.9558, 0.866], ["B", 0.4888, 0.4708, 0.8045], ["Sc", 0.455, 0.6021, 0.6677], ["Sc", 0.6984, 0.9343, 0.8489], ["Sc", 0.828, 0.8606, 0.9253], ["O", 0.1407, 0.3069, 0.821], ["Sc", 0.7094, 0.6164, 0.5215], ["O", 0.1745, 0.1433, 0.5686], ["O", 0.4943, 0.7976, 0.7632], ["O", 0.3128, 0.7617, 0.5877], ["Sc", 0.7052, 0.757, 0.6845], ["B", 0.0112, 0.3023, 0.6676], ["O", 0.5645, 0.0467, 0.8685], ["Sc", 0.4884, 0.781, 0.5967], ["Sc", 0.2334, 0.488, 0.5158], ["Sc", 0.9795, 0.8645, 0.8345], ["O", 0.1138, 0.114, 0.4664], ["O", 0.0615, 0.7405, 0.5593], ["Sc", 0.7473, 0.1718, 0.542], ["O", 0.5944, 0.5913, 0.7087], ["O", 0.3797, 0.1055, 0.5938], ["O", 0.2876, 0.6437, 0.4987], ["Sc", 0.5347, 0.0718, 0.6276], ["O", 0.2105, 0.3791, 0.7077], ["O", 0.823, 0.7186, 0.4926], ["O", 0.8617, 0.5404, 0.5386], ["O", 0.9025, 0.1832, 0.5212], ["B", 0.2187, 0.4721, 0.9135], ["Sc", 0.9728, 0.656, 0.5129], ["O", 0.693, 0.7994, 0.7506], ["B", 0.9856, 0.27, 0.9163], ["O", 0.1224, 0.9593, 0.8267], ["Sc", 0.6631, 0.4382, 0.7276], ["B", 0.6762, 0.0081, 0.6998], ["O", 0.7788, 0.6668, 0.6419], ["O", 0.2883, 0.8027, 0.8101]]}, "definitions": "The barrier for holes is the channel's valence edge less the insulator's, and that for electrons is the insulator's conduction edge less the channel's. By our own rule, the glass's valence edge passes over one filled level for every 20 anions, which in oxides usually puts it 0.2 to 0.7 eV under the highest, and with nitrogen can put it further. Its conduction edge passes over up to as many empty levels that are spread over fewer than ten atoms.", "run_times": ["r²SCAN and HSE06 on the channel's crystal in our DFT code (8 atoms): 279 s on 16 vCPUs (AMD EPYC).", "melt, quench and vibrations of the glass with PET-MAD, 6 runs (110 atoms): 2,205 to 3,128 s each on 4 vCPUs (AMD EPYC).", "r²SCAN relaxation of the glass in our DFT code, 6 runs (110 atoms): 104 to 653 s each on 16 vCPUs (AMD EPYC, Intel Xeon).", "levels of the glass in our DFT code, once with HSE06 and twice with dielectric-dependent PBE0, 6 runs (110 atoms): 317 to 787 s each on 16 vCPUs (AMD EPYC, Intel Xeon).", "melt and quench of the insulator on the channel with PET-MAD, 10 runs (250 atoms): 962 to 1,588 s each on 16 vCPUs (AMD EPYC).", "r²SCAN relaxation of the stack in our DFT code, 10 runs (250 atoms): 298 to 960 s each on 16 vCPUs (AMD EPYC, Intel Xeon)."]}